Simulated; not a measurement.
{"formula": "NbMnSi", "space_group": "P-62m", "property": "phonon-limited electrical resistivity", "method": {"name": "An attempt at harmonic phonons and their coupling to each spin's electrons by linear response in PBEsol, without spin–orbit coupling, and then at the Boltzmann equation with the spins held as they came out, whose result our own script scales to the converged plasma energies", "program": "dft"}, "notes": ["Magnons and disorder of the spins are left out. They add to the resistivity and mix the two spins' currents, the more so the nearer the ordering temperature is, which isn't calculated here.", "These numbers are for spins that are held in order, which can itself make directions differ. If the real crystal orders only below 300 K, or not at all, then at 300 K its current isn't polarised, and any disordered moments may scatter more than the phonons do.", "It's in PBEsol since we don't run r²SCAN's linear response on magnets.", "The remaining notes are on the crystal's structure and ground state.", "A real form can lie above another if it is made at high pressure or temperature. DFT can also misrank two forms, as r²SCAN puts rutile above anatase, and hcp Co above bcc.", "r²SCAN can give a metal moments that are too large, or that the real one lacks, and can choose the wrong order."], "caution": "Some of these results are doubtful; see the notes after them.", "structure": {"cell": {"a": 6.495, "c": 3.537}, "sites": [["Nb", "3f", 0.4112, 0, 0], ["Mn", "3g", 0.7503, 0, 0.5], ["Si", "1a", 0, 0, 0], ["Si", "2d", "1/3", "2/3", 0.5]], "relaxed_in": "r²SCAN", "starting_structure": "a measured one from the Crystallography Open Database"}, "values": {"resistivity_300K_microohm_cm": null}, "ground_state": {"method": "r²SCAN", "program": "dft", "energy_above_hull_meV_per_atom": 11, "magnetic_order": "antiferromagnetic"}, "notes_on_the_results": {"notes": ["No value is given. PBEsol loses or turns 52% of its moments, so the response would be of another state than the ground state's. Either state may be the real one.", "The run's numbers follow all the same. They may be far off.", "The DFT code relaxed the crystal again in PBEsol, starting from the ground state's magnetic order, where its volume is 5.8% smaller. The moments within its atoms' spheres are 52% below the ground state's. Linear response gave its harmonic phonons and their coupling to each spin's electrons, on a mesh that stands for a supercell 11 Å wide.", "With the spins held as they came out, the Boltzmann equation gives a perfect crystal 149 μΩ cm from phonons at 300 K, as the inverse of its mean conductivity. Its principal values are 111, 158 and 210. The mean free path, weighted by the current, is 2.07 nm. That is so short that a real crystal's resistivity would begin to saturate.", "Carriers, in PBEsol: those of each spin have a plasma energy of 1.42 eV and 0.31 states per eV per atom, with λ = 0.58 and λ_tr = 0.61. λ_tr counts each collision by how much it turns the current.", "The two spins conduct alike along every direction, so the current isn't polarised.", "By Drude's formula, the resistivity is scaled from the plasma energies on the Fermi surface's mesh to the converged ones. On half as many points along each axis of that mesh, it differs by up to 10%. For any spin that carries much of the current, the full mesh's density of states is within 3% of the converged one. The phonons' own mesh wasn't refined. At q = (0, 0, 0.5), q = (0, 0.25, 0), q = (0, 0.25, 0.5), q = (0.5, 0, 0), q = (0.5, 0, 0.5) and q = (0.5, −0.25, 0) in the reciprocal axes of the cell that is given, where a distortion would double the magnetic cell, the phonons are merely interpolated, so an instability there could be missed.", "The remaining notes are on the crystal's structure and ground state.", "The crystal lies 11 meV per atom above another structure of this formula, one built by analogy with a form of NbFeSi, in space group Pnma.", "In its magnetic order, a distortion shifts atoms by up to 0.02 Å, which is averaged out in the structure that is given."], "on_the_method": {"known_error": "It leaves out magnons and disorder of the spins, and in our tests it gave 0.24 to 0.79 times the measured resistivities of seven magnets that are ordered at 300 K, and Fe's current a polarisation of 21%, against 77% measured in a film (arXiv:2412.20531). Those runs had passed the checks that this one failed."}}, "run_times": {"this_property": ["PBEsol single point (18 atoms, 36 k-points, spin-polarised): 20 s on 4 vCPUs (Intel Xeon).", "PBEsol single point (18 atoms, 336 k-points, spin-polarised): 45 s on 16 vCPUs (Intel Xeon).", "PBEsol relaxation (18 atoms, 162 k-points, spin-polarised, 6 steps): 52 s on 16 vCPUs (Intel Xeon).", "PBEsol DFPT electron–phonon coupling with its ground state and Boltzmann resistivity (18 atoms, 162 k-points, 6-point q-mesh, 3,072-point fine k- and q-mesh, spin-polarised): 2.5 h on 60 vCPUs (Intel Xeon).", "Together these used 152 vCPU-hours."]}}